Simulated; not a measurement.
{"formula": "BaLaZn2", "space_group": "P4/mmm", "property": "Bader charges", "method": {"name": "r²SCAN, with Bader's analysis of the density", "program": "our DFT code", "known_error": "In our tests on over 100 crystals, our DFT code's and VASP's mean charges of an element differed by 0.01 e in the median, and by about 0.3 e at most, in perchlorates, where our DFT code's match a calculation with all the electrons."}, "notes": ["A Bader charge is not an oxidation state: in a salt it's usually smaller, and in an alloy it also counts how the atoms share the space.", "Our own script averages the atoms' charges, and gives any maximum of the density on a bond between two like atoms of a non-metal or metalloid to those atoms.", "Electrons between the atoms, as in an electride, count as an atom's unless the density has a maximum there."], "caution": "The crystal's structure or ground state is in some doubt; see the notes after the results.", "values": {"mean_charges_e": {"Ba": 1.05, "La": 1.14, "Zn": -1.1}, "mean_basin_volumes_Å3": {"Ba": 30.8, "La": 26.2, "Zn": 31.3}}, "structure": {"cell": {"a": 3.914, "c": 7.803}, "sites": [["Ba", "1a", 0, 0, 0], ["La", "1b", 0, 0, 0.5], ["Zn", "2h", 0.5, 0.5, 0.2936]], "relaxed_in": "r²SCAN", "starting_structure": "a calculated one from the Alexandria database"}, "ground_state": {"method": "r²SCAN", "program": "our DFT code", "energy_above_hull_meV_per_atom": 50, "magnetic_order": "ferromagnetic", "kind_of_order_is_decided_in_this_method": false}, "notes_on_the_results": {"notes": ["The remaining notes are on the crystal's structure and ground state.", "The magnetic order is undecided, since a rougher run with opposed spins, which are slight within the atomic spheres, ended near or below parallel spins and wasn't followed up. DFT often gives a metal weak moments that the real one lacks, so this one's may not be real."]}, "run_times": {"this_property": ["Our DFT code, r²SCAN single point with Bader charges (4 atoms, 1,728 k-points, spin-polarised): 38 s on 4 vCPUs (AMD EPYC)."]}}